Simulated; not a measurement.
{"formula": "BiTeO4", "space_group": "C2", "property": "point defect", "of": {"defect": "Te vacancy", "site_is_one_of": [["Te", "4c", -0.0006, 0.552, 0.2493], ["Te", "4c", 0.2328, 0.6301, 0.6354]]}, "method": {"name": "HSE06 supercell at one k-point, with the atoms held where r²SCAN left them after a search in PBEsol, and corrected for its size", "program": "VASP 6.6.1, with our DFT code for the band gap and the permittivities, and pydefect 0.10.1 for the correction", "known_error": "Seven anion vacancies' levels were 0.5 eV from measured ones on average."}, "notes": ["Charges from +2 to −2 were calculated, in a supercell of 72 atoms whose images lie 10.3 Å apart. There, at one mean-value k-point, away from Γ, VASP relaxed 19 defect structures with PBEsol, and then, with r²SCAN, the best at each charge that the defect held. A relaxation stops, often at its first step in the second functional, once it is predicted to gain under 4 meV more in the first or 8 meV in the second, and that gain is counted. One that runs out of steps may have up to 50 meV left. The size correction (after Kumagai and Oba) uses a static permittivity of 24 to 67 by axis.", "Each charge's spin was chosen at a k-point that splits degenerate levels, and in PBEsol unless another came close there, so a higher one may be the true one. Only the nearest neighbours are listed, so longer bonds may be left out.", "The remaining notes are on the crystal's structure and ground state.", "With spin–orbit coupling a gap in r²SCAN is usually too narrow, so it needn't be nearer the real one than the gap without."], "caution": "Some of these results are doubtful; see the notes after them.", "structure": {"cell": {"a": 12.788, "b": 5.608, "c": 10.306, "beta": 114.56}, "sites": [["Bi", "2a", 0, 0, 0], ["Bi", "2b", 0, 0.0673, 0.5], ["Bi", "4c", 0.2251, 0.5085, 0.0986], ["Te", "4c", -0.0006, 0.552, 0.2493], ["Te", "4c", 0.2328, 0.6301, 0.6354], ["O", "4c", 0.0685, 0.767, 0.4058], ["O", "4c", 0.0784, 0.331, 0.9065], ["O", "4c", 0.1003, 0.6675, 0.1662], ["O", "4c", 0.0989, 0.3019, 0.3584], ["O", "4c", 0.1033, 0.7924, 0.874], ["O", "4c", 0.111, 0.4527, 0.6699], ["O", "4c", 0.1833, 0.9416, 0.6541], ["O", "4c", 0.1849, 0.148, 0.1585]], "relaxed_in": "r²SCAN", "starting_structure": "a calculated one from the Alexandria database"}, "values": {"host_band_gap_eV": 3.74, "stable_charges": [2, 1, 0, -1, -2], "further_charges_may_be_stable": true, "transition_levels": [{"charges": "+2/+1", "above_valence_band_eV": 0.5, "below_conduction_band_eV": 3.24}, {"charges": "+1/0", "above_valence_band_eV": 1.32, "below_conduction_band_eV": 2.42}, {"charges": "0/-1", "above_valence_band_eV": 1.33, "below_conduction_band_eV": 2.42}, {"charges": "-1/-2", "above_valence_band_eV": 1.99, "below_conduction_band_eV": 1.75}]}, "ground_state": {"method": "r²SCAN", "program": "our DFT code", "energy_above_hull_meV_per_atom": 0, "magnetic_order": "none"}, "notes_on_the_results": {"notes": ["VASP then ran HSE06 on five of the defect's structures and on the perfect cell, with the atoms held. Those are the states that were stable in r²SCAN or might become so, and the hybrid hasn't tested any other charge. The valence-band top is the perfect cell's highest level, moved by r²SCAN's step from its k-point to the true top, and the gap of 3.7 eV is HSE06's by our DFT code. These values leave out spin–orbit coupling, which narrows the ground state's gap by 0.18 eV.", "As the Fermi level rises through the gap, the defect's charge seems to go from +2 to +1, then 0, then −1, then −2. (+2/+1) lies 0.50 eV above the valence-band top and 3.24 eV below the conduction-band bottom. (+1/0) lies 1.32 eV above the valence-band top and 2.42 eV below the conduction-band bottom. (0/−1) lies 1.33 eV above the valence-band top and 2.42 eV below the conduction-band bottom. (−1/−2) lies 1.99 eV above the valence-band top and 1.75 eV below the conduction-band bottom.", "Counting from the valence-band top, the study from r²SCAN's energies, in the same gap, has (+1/−1) at 1.27 eV; (−1/−2) at 1.98 eV.", "At a charge of 0, one O atom nearby moves 1.6 Å, and then has 2 O at 1.45 Å. At a charge of −1, with one unpaired electron and 91% of the atoms' spin on two O, one O atom nearby moves 1.4 Å towards the site, and then has 1 O at 1.36 Å. At a charge of +1, with one unpaired electron and 82% of the atoms' spin on two O, one O atom nearby moves 1.6 Å, into the empty site, and then has 2 O at 1.32 to 1.43 Å. At a charge of −2, one O atom nearby moves 1.3 Å towards the site, and then has 1 O at 1.49 Å. At a charge of +2, with two unpaired electrons and 60% of the atoms' spin on three O, one O atom nearby moves 1.6 Å, into the empty site, and then has 2 O at 1.32 to 1.43 Å.", "At a charge of +1, HSE06 leaves a force of 1.6 eV/Å, net of any in the perfect cell, on an atom, so that state might gain up to some tenths of an eV by relaxing.", "It didn't settle on every site, so a lower one may have been missed.", "The study in r²SCAN has these doubts, which the hybrid hasn't tested. A separate search, for the crystal's doping limits or its neutral vacancies, which our DFT code relaxed from a learned potential's guesses, found this defect lower, with a formation energy at the valence-band top of 4.84 eV at a charge of 0, 10.05 eV at −3, 11.24 eV at −4 and 16.79 eV at −6, though perhaps on another site. So a stable charge or a level may be missing or wrong here.", "The charge 0 is stable by only 0.01 eV, which is within this method's error, so it may not be stable at all. In such a compound of Bi, HSE06's gap may be too wide as well as too narrow, and the levels' depths err with it.", "Another form of this crystal is 4 meV per atom lower, so this one may be unstable to a distortion that this supercell can't hold.", "The remaining notes are on the crystal's structure and ground state.", "Without spin–orbit coupling, a wide gap in r²SCAN of an oxide of Bi is typically within about 10% of the measured edge of absorption."]}, "run_times": {"this_property": ["Our DFT code, r²SCAN single point (24 atoms, 30 k-points): 22 s on 4 vCPUs (AMD EPYC).", "Our DFT code, HSE06 single point with band energies (24 atoms, 30 k-points, bands at 4 k-points): 3.7 min on 16 vCPUs (AMD EPYC).", "Our DFT code, r²SCAN single point with band energies (24 atoms, 60 k-points, bands at 4 k-points): 12 s on 16 vCPUs (AMD EPYC).", "Our DFT code, r²SCAN DFPT Γ-point phonons, permittivity and Born charges with their ground state (24 atoms, 30 k-points, further k-points of its own for the field's response): 97 s on 16 vCPUs (AMD EPYC).", "pydefect, finite-size charge corrections, 23 runs: 2 to 3 s each on 4 vCPUs, summing to 49 s.", "Its runs, timed or not, include those on the perfect crystal, and the semilocal search for the defect's structures."]}}